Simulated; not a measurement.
{"material": "amorphous SiO₂/largely crystalline HfO₂ with an oxide layer of 50% Mg and 50% Po, at 10.9×10¹⁴ cations/cm²", "family": "thinner and thicker dipole layers between amorphous silica and largely crystalline hafnia", "design": {"dopant": "Mg", "codopant": "Po", "share": 50, "cations": 12}, "added_cations_1e14_per_cm2": {"Mg": 5.44, "Po": 5.44}, "method": "Learned potentials made this structure. NEP89 quenched the two films, and PET-MAD relaxed them, and then, with every mass set to 25 u, melted the middle of the stack at 5000 K, held it at 3200 K for 4.5 ps, cooled it to 1400 K in 9 ps and then to 100 K, and relaxed it. r²SCAN at 500 eV (PAW, Γ point, dipole correction) then relaxed it for up to 12 steps, towards 0.12 eV/Å. Atoms tagged 0 stayed where the potentials put them, and those tagged 2 moved as one body. The undoped stacks' and crystalline oxides' values were calculated beforehand in the DFT code, with the same PAW files. A threshold shift is the vacuum step of a blank, which is the same stack with a layer of HfO₂, less this stack's. The blank's layer has as many cations as this one. What HSE06 adds to the blank is taken from a blank with eight. No cell was tested for whether bonds still join the silica to the hafnia.", "check_against_measurements": "At this dose the method failed its check. With La, Al and Y, mean shifts from the blank were 0.37 V off, where predicting no shift gives 0.29, though the three came out in the measured order. From the stack with no layer, which wasn't the check's zero, they were 0.20 V off. The measured values were interpolated or scaled from other doses, and the other elements and quantities are unchecked at this one. Measured with Mg alone, in other stacks: −0.2 V (Ritzenthaler et al., ICICDT 2015) and −0.5 V (Sato et al., VLSI Symposium 2008), both at unknown doses. No measured shift was compared for Po.", "limits": "There is no silicon channel, gate metal or fixed charge, and the layer was put at the interface by hand. The potentials have no explicit long-range electrostatics. PET-MAD's energies favour large dipoles more than r²SCAN's do, so it probably exaggerates differences between layers. The slab's free faces can set its gap. The melt's height is fixed by an assumed volume for each oxide, which the added thickness mostly repeats.", "note": "This is one small glass. Its step scatters from glass to glass by 0.6 to 1.2 V, depending on the layer, so only the mean of many is a prediction. A state's shares are as the DFT code divides it among the atoms, and another division would give other shares.", "zero_of_the_shifts": "The blank only adds HfO₂ to HfO₂, which should shift nothing, yet its vacuum step lies 0.41 ± 0.05 V from that of the stack with no layer, for an unknown cause. So the zero of these shifts is unsure by about that much, and those from the blank were mostly more negative than the measured ones.", "threshold_shift_of_all_cells_V": {"mean": -0.661, "standard_error": 0.072, "cells": 127, "mean_from_the_stack_with_no_layer": -0.252}, "r2SCAN": {"vacuum_step_hafnia_less_silica_eV": -1.466, "slab_gap_eV": 2.397, "highest_filled_state_shares": {"O": 0.95, "Si": 0.04, "Hf": 0.0, "Mg": 0.0, "Po": 0.0}, "lowest_empty_state_shares": {"O": 0.47, "Si": 0.02, "Hf": 0.01, "Mg": 0.02, "Po": 0.48}, "threshold_shift_V": 0.398, "largest_force_left_eV_per_angstrom": 0.265, "dopants": {"Mg": {"effective_coordination_number": 4.36, "oxygen_bond_angstrom": 2.043, "share_of_its_oxygens_on_Si": 0.3, "share_of_its_oxygens_on_Hf": 0.45}, "Po": {"effective_coordination_number": 3.87, "oxygen_bond_angstrom": 2.103, "share_of_its_oxygens_on_Si": 0.43, "share_of_its_oxygens_on_Hf": 0.3}}, "Si_O_Si_bridges": 42, "oxygens_on_one_Si": 13, "O_O_bonds": 0}, "structure_from_the_learned_potentials": {"cell_angstrom": [10.5, 10.5, 30.0], "elements": "O O Si O Si O Si O O O O Si O Si O O Si O O O O O O Si O O O O Si O O O Si Si Si O O Si O O Si O Si O O Si Si O O Si O Si Si O Si Si O O O O O O O O O O O Si O O Si Si Hf O O Hf O Hf Hf O O O O O O Hf O Hf O O O O O Hf Hf O Hf Hf O O Hf Hf O O Hf Hf Hf O O Hf O Hf O O O O O O Hf Hf O O O Hf O Hf O O O O O O O O O O O O Hf O O O Hf Hf Mg O O O O O O O O O O Po Mg Mg O O Mg Mg Po O Po Mg O O O O Po Po O Po", "tags": "111000110001001010101111110011110111101001001100010100001011100110110101222222112212222211212222122111211211212111222212121211211121111121121121111111111111111111111111111111", "positions_angstrom": [[6.676, 2.788, 10.483], [3.44, 6.496, 9.603], [0.392, 6.168, 10.794], [10.055, 2.446, 9.091], [4.059, 4.326, 6.141], [10.076, 6.903, 7.933], [1.778, 0.621, 14.416], [8.563, 1.864, 12.87], [9.13, 8.247, 6.054], [6.52, 6.773, 7.896], [8.006, 0.011, 5.986], [3.981, 7.916, 10.252], [5.602, 4.932, 6.075], [1.937, 6.441, 5.833], [0.991, 7.4, 9.898], [5.473, 0.71, 6.724], [7.959, 8.323, 13.704], [7.048, 4.171, 8.128], [3.902, 5.1, 12.992], [9.766, 10.467, 7.839], [8.896, 0.435, 10.279], [5.573, 7.941, 10.004], [4.537, 1.132, 10.325], [3.278, 0.48, 9.523], [7.272, 5.327, 10.638], [9.571, 6.578, 11.632], [3.003, 5.303, 5.295], [2.064, 6.485, 7.458], [8.566, 0.432, 11.911], [6.538, 2.468, 15.114], [2.166, 3.937, 9.585], [3.147, 3.867, 15.147], [3.913, 1.186, 6.568], [8.028, 6.684, 11.162], [6.49, 4.187, 9.71], [0.722, 2.783, 11.384], [1.585, 5.782, 11.769], [9.46, 9.825, 6.349], [7.325, 7.197, 12.563], [7.665, 1.368, 8.181], [1.809, 9.397, 6.091], [8.061, 7.729, 9.916], [6.841, 5.403, 7.073], [6.835, 9.361, 8.1], [8.383, 9.562, 12.816], [0.601, 3.447, 9.898], [6.793, 7.977, 8.955], [0.389, 10.054, 5.565], [3.007, 0.001, 5.858], [1.083, 1.192, 11.673], [3.948, 2.685, 5.849], [3.454, 4.89, 9.18], [1.074, 7.456, 8.294], [0.328, 6.162, 5.528], [9.141, 1.09, 8.855], [9.542, 6.713, 6.406], [8.325, 0.47, 17.144], [3.537, 4.511, 7.622], [2.14, 1.195, 12.92], [4.888, 4.442, 9.8], [10.361, 4.889, 9.924], [3.166, 1.264, 8.013], [1.465, 8.93, 7.654], [5.318, 2.282, 12.704], [3.449, 9.318, 9.562], [2.218, 7.992, 5.329], [10.332, 0.347, 12.152], [5.788, 1.607, 11.271], [8.254, 5.712, 6.293], [1.88, 0.758, 10.303], [6.946, 0.243, 7.23], [7.838, 5.229, 16.043], [9.886, 8.726, 24.267], [2.882, 2.228, 22.699], [8.131, 4.632, 24.694], [8.135, 0.818, 23.179], [9.88, 2.231, 22.696], [4.633, 0.818, 23.182], [6.34, 2.421, 20.574], [8.072, 1.07, 20.969], [2.883, 7.476, 22.682], [1.134, 9.87, 24.699], [1.072, 8.836, 20.805], [8.137, 9.875, 24.7], [9.884, 4.949, 22.88], [6.385, 8.727, 24.271], [6.383, 10.203, 22.89], [1.136, 6.064, 23.162], [4.617, 3.605, 21.0], [9.908, 3.919, 18.983], [4.631, 9.874, 24.705], [4.613, 2.64, 16.87], [9.889, 7.477, 22.68], [2.885, 3.482, 24.28], [6.384, 3.485, 24.275], [8.132, 2.189, 24.651], [2.944, 2.373, 20.598], [9.882, 3.483, 24.278], [9.886, 10.203, 22.884], [1.547, 6.19, 14.437], [4.611, 10.195, 19.066], [8.104, 5.003, 19.053], [4.636, 2.187, 24.656], [0.399, 1.39, 14.908], [6.431, 7.716, 20.501], [1.134, 0.817, 23.178], [9.878, 2.594, 20.587], [6.326, 1.154, 18.907], [1.134, 7.428, 24.638], [9.847, 7.714, 20.572], [1.134, 4.626, 24.696], [1.164, 5.05, 19.261], [1.182, 6.312, 21.012], [4.63, 8.82, 20.565], [6.384, 4.95, 22.874], [8.137, 7.434, 24.633], [6.379, 2.229, 22.695], [2.886, 4.947, 22.882], [2.833, 7.714, 20.516], [8.135, 6.067, 23.16], [8.428, 6.382, 17.042], [4.636, 4.631, 24.696], [8.123, 6.323, 20.894], [2.884, 8.725, 24.27], [1.176, 1.065, 21.034], [4.648, 5.034, 19.559], [1.13, 2.184, 24.652], [4.654, 6.355, 21.077], [7.77, 4.031, 17.18], [8.131, 8.88, 20.778], [6.386, 7.48, 22.681], [8.604, 4.551, 14.768], [3.068, 3.736, 19.003], [1.165, 7.772, 16.574], [0.948, 0.155, 17.291], [9.912, 1.185, 19.132], [4.638, 7.433, 24.633], [4.09, 7.298, 15.412], [8.104, 10.351, 19.259], [2.884, 10.201, 22.886], [9.804, 9.071, 18.886], [4.658, 1.035, 20.977], [4.635, 6.066, 23.161], [1.122, 10.314, 19.377], [2.418, 9.335, 16.56], [4.489, 9.436, 17.082], [2.715, 9.086, 18.915], [6.387, 5.842, 15.509], [6.226, 3.82, 19.058], [9.144, 7.839, 14.639], [3.77, 7.918, 11.889], [8.098, 3.61, 20.663], [2.982, 6.297, 19.066], [6.844, 0.46, 11.576], [1.722, 9.534, 14.597], [2.651, 2.866, 16.922], [9.937, 7.588, 17.401], [0.576, 7.954, 14.631], [1.573, 4.769, 17.24], [2.914, 1.063, 19.024], [6.497, 2.512, 17.238], [2.319, 6.254, 16.238], [7.315, 3.314, 13.478], [6.512, 8.58, 14.556], [1.939, 4.546, 13.41], [4.585, 2.271, 14.685], [10.053, 6.415, 19.032], [6.253, 6.339, 18.989], [6.501, 9.095, 18.871], [1.199, 3.581, 20.72], [10.02, 1.541, 16.82], [5.883, 7.892, 16.46], [3.043, 1.128, 15.33], [4.818, 6.859, 13.379]]}, "structure_after_r2SCAN": {"cell_angstrom": [10.5, 10.5, 30.0], "elements": "O O Si O Si O Si O O O O Si O Si O O Si O O O O O O Si O O O O Si O O O Si Si Si O O Si O O Si O Si O O Si Si O O Si O Si Si O Si Si O O O O O O O O O O O Si O O Si Si Hf O O Hf O Hf Hf O O O O O O Hf O Hf O O O O O Hf Hf O Hf Hf O O Hf Hf O O Hf Hf Hf O O Hf O Hf O O O O O O Hf Hf O O O Hf O Hf O O O O O O O O O O O O Hf O O O Hf Hf Mg O O O O O O O O O O Po Mg Mg O O Mg Mg Po O Po Mg O O O O Po Po O Po", "tags": "111000110001001010101111110011110111101001001100010100001011100110110101222222112212222211212222122111211211212111222212121211211121111121121121111111111111111111111111111111", "positions_angstrom": [[6.698, 2.737, 10.46], [3.462, 6.451, 9.608], [0.452, 6.149, 10.782], [10.055, 2.446, 9.091], [4.059, 4.326, 6.141], [10.076, 6.903, 7.933], [1.976, 0.228, 14.131], [8.658, 1.826, 12.792], [9.13, 8.247, 6.054], [6.52, 6.773, 7.896], [8.006, 0.011, 5.986], [3.987, 7.885, 10.239], [5.602, 4.932, 6.075], [1.937, 6.441, 5.833], [1.022, 7.401, 9.894], [5.473, 0.71, 6.724], [8.127, 8.228, 13.665], [7.048, 4.171, 8.128], [4.215, 5.065, 12.842], [9.766, 10.467, 7.839], [8.913, 0.396, 10.254], [5.589, 7.916, 10.024], [4.574, 1.039, 10.244], [3.291, 0.416, 9.461], [7.303, 5.275, 10.635], [9.607, 6.534, 11.58], [3.003, 5.303, 5.295], [2.064, 6.485, 7.458], [8.622, 0.37, 11.885], [6.689, 2.205, 14.956], [2.227, 3.877, 9.632], [3.223, 3.266, 14.779], [3.913, 1.186, 6.568], [8.073, 6.641, 11.118], [6.509, 4.15, 9.701], [0.758, 2.685, 11.361], [1.602, 5.812, 11.809], [9.46, 9.825, 6.349], [7.406, 7.155, 12.53], [7.665, 1.368, 8.181], [1.809, 9.397, 6.091], [8.074, 7.701, 9.89], [6.841, 5.403, 7.073], [6.835, 9.361, 8.1], [8.412, 9.558, 12.856], [0.64, 3.403, 9.894], [6.793, 7.977, 8.955], [0.389, 10.054, 5.565], [3.007, 0.001, 5.858], [1.126, 1.079, 11.568], [3.948, 2.685, 5.849], [3.484, 4.855, 9.183], [1.074, 7.456, 8.294], [0.328, 6.162, 5.528], [9.141, 1.09, 8.855], [9.542, 6.713, 6.406], [8.693, -0.713, 16.768], [3.537, 4.511, 7.622], [2.291, 0.978, 12.71], [4.912, 4.396, 9.798], [10.442, 4.858, 9.914], [3.166, 1.264, 8.013], [1.465, 8.93, 7.654], [5.296, 2.158, 12.602], [3.468, 9.263, 9.498], [2.218, 7.992, 5.329], [10.391, 0.235, 12.072], [5.813, 1.512, 11.188], [8.254, 5.712, 6.293], [1.862, 0.696, 10.165], [6.946, 0.243, 7.23], [7.827, 5.146, 15.75], [10.032, 8.169, 23.921], [3.028, 1.672, 22.352], [8.277, 4.076, 24.347], [8.281, 0.261, 22.832], [10.026, 1.674, 22.349], [4.779, 0.261, 22.835], [6.508, 1.892, 20.244], [8.241, 0.526, 20.651], [3.028, 6.919, 22.336], [1.28, 9.313, 24.353], [1.268, 8.296, 20.491], [8.283, 9.318, 24.353], [10.03, 4.392, 22.533], [6.531, 8.17, 23.925], [6.529, 9.646, 22.543], [1.282, 5.507, 22.815], [4.765, 3.078, 20.614], [10.02, 3.365, 18.671], [4.777, 9.317, 24.358], [4.676, 2.397, 16.689], [10.035, 6.92, 22.333], [3.03, 2.925, 23.934], [6.529, 2.928, 23.929], [8.278, 1.632, 24.304], [3.058, 1.913, 20.275], [10.028, 2.926, 23.931], [10.031, 9.646, 22.537], [1.822, 5.74, 14.382], [4.741, 9.767, 18.81], [8.277, 4.508, 18.899], [4.781, 1.63, 24.309], [0.641, 1.019, 14.703], [6.553, 7.201, 20.198], [1.28, 0.26, 22.831], [10.018, 2.014, 20.262], [6.624, 0.706, 18.532], [1.28, 6.871, 24.291], [10.034, 7.172, 20.22], [1.28, 4.07, 24.349], [1.23, 4.511, 18.916], [1.322, 5.78, 20.598], [4.788, 8.303, 20.278], [6.53, 4.393, 22.527], [8.283, 6.877, 24.286], [6.525, 1.672, 22.348], [3.032, 4.39, 22.535], [3.01, 7.192, 20.157], [8.281, 5.51, 22.813], [8.289, 6.488, 16.557], [4.781, 4.074, 24.349], [8.271, 5.788, 20.592], [3.03, 8.168, 23.923], [1.276, 0.543, 20.676], [4.766, 4.523, 19.178], [1.276, 1.627, 24.306], [4.744, 5.803, 20.71], [7.898, 3.969, 16.896], [8.285, 8.325, 20.433], [6.532, 6.923, 22.334], [8.591, 4.508, 14.458], [3.094, 3.316, 18.74], [1.291, 7.501, 16.301], [1.155, -0.284, 16.985], [9.991, 0.665, 18.739], [4.784, 6.876, 24.286], [4.096, 7.2, 15.258], [8.274, 9.786, 18.956], [3.03, 9.644, 22.54], [10.04, 8.578, 18.665], [4.84, 0.524, 20.617], [4.78, 5.509, 22.814], [1.294, 9.782, 19.052], [2.746, 8.954, 16.093], [4.728, 9.239, 16.831], [2.933, 8.628, 18.635], [6.295, 5.586, 15.276], [6.42, 3.34, 18.767], [9.41, 7.707, 14.432], [3.761, 7.898, 11.863], [8.258, 3.079, 20.409], [3.162, 5.874, 18.571], [6.885, 0.392, 11.542], [1.902, 9.136, 14.174], [2.715, 2.408, 16.596], [9.946, 7.473, 16.914], [0.838, 7.508, 14.311], [1.661, 4.294, 16.915], [3.062, 0.626, 18.709], [6.566, 2.402, 16.971], [2.436, 5.967, 16.263], [7.318, 3.201, 13.334], [6.749, 8.42, 14.618], [2.311, 4.327, 13.133], [4.726, 1.854, 14.506], [10.064, 5.898, 18.614], [6.382, 5.861, 18.679], [6.624, 8.593, 18.576], [1.289, 3.06, 20.417], [10.025, 0.763, 16.452], [6.055, 7.592, 16.398], [3.252, 0.581, 15.116], [4.902, 6.9, 13.323]]}, "run_times": ["melt and quench of 2 cells with the learned potential PET-MAD, 64 runs (174 atoms): 2,159 to 5,844 s each on 4 vCPUs (AMD EPYC, Intel Xeon).", "r²SCAN relaxation, 128 runs (174 atoms): 508 to 2,954 s each on 16 vCPUs (AMD EPYC, Intel Xeon).", "HSE06 single point, 4 runs (174 atoms): 959 to 1,443 s each on 16 vCPUs (AMD EPYC)."]}